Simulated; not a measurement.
{"formula": "CaP2O6", "space_group": "C2/c", "property": "spin–orbit splittings at the band edges", "method": {"name": "r²SCAN with spin–orbit coupling", "program": "dft", "known_error": "In our tests on 11 semiconductors with no atom heavier than tellurium, r²SCAN's split-off energies were typically 5% under the measured ones (in Carrier and Wei, arXiv:cond-mat/0403409), while its gaps are usually too narrow, and its spin splittings have had only one test against measurement (Sakano et al., arXiv:1205.3005)."}, "notes": ["The bands, and so the gap, were made self-consistent with spin–orbit coupling, with no atom moved.", "The crystal has an inversion, which with time reversal keeps every level twofold, so no band's spins are split.", "Coordinates of k are in the reciprocal axes of the conventional cell.", "The remaining notes are on the crystal's structure and ground state.", "The gap in r²SCAN is typically 20 to 30% too narrow, by our tests."], "caution": "The crystal's structure or ground state is in some doubt; see the notes after the results.", "values": {"r²SCAN_gap_without_the_coupling_eV": 6.42, "r²SCAN_gap_with_the_coupling_eV": 6.42, "valence_top_at": "zone-boundary point k = (1, 0, 0)", "conduction_bottom_at": "Γ", "valence_spin_splitting_meV": 0, "valence_spin_splitting_coefficient_α_eV_Å": 0, "conduction_spin_splitting_meV": 0, "conduction_spin_splitting_coefficient_α_eV_Å": 0}, "structure": {"cell": {"a": 10.426, "b": 9.723, "c": 4.954, "beta": 104.77}, "sites": [["Ca", "4e", 0, 0.1305, 0.25], ["P", "8f", 0.2189, 0.4163, 0.224], ["O", "8f", 0.1328, 0.0698, 0.6929], ["O", "8f", 0.1581, 0.278, 0.2042], ["O", "8f", 0.1589, 0.4935, 0.935]], "relaxed_in": "r²SCAN", "starting_structure": "a calculated one from the Alexandria database"}, "ground_state": {"method": "r²SCAN", "program": "dft", "energy_above_hull_meV_per_atom": 15, "magnetic_order": "none"}, "notes_on_the_results": {"notes": ["Without the coupling, neither edge is a threefold level that lies clear of the other bands, so no split-off energy is given.", "The remaining notes are on the crystal's structure and ground state.", "The crystal lies 15 meV per atom above another structure of this formula, a measured one (COD 4000621) in space group Cc."]}, "run_times": {"this_property": ["r²SCAN+SOC single point with band energies (18 atoms, 40 k-points, with a search for the band edges over many further k-points): 11 s on 16 vCPUs (AMD EPYC)."]}}